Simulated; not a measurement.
{"formula": "K5OI2Br", "space_group": "Immm", "property": "band gap", "method": {"name": "HSE06, without phonons or spin–orbit coupling, but for the values that name the coupling", "program": "dft", "known_error": "In our tests on 150 semiconductors to which it gave 1 to 4 eV, HSE06 missed the measured gap by 0.3 eV on average, and was up to about 1 eV too narrow in ionic ones."}, "notes": ["The change that spin–orbit coupling makes to the gap is from HSE06 made self-consistent with it."], "structure": {"cell": {"a": 5.097, "b": 7.488, "c": 16.412}, "sites": [["K", "2a", 0, 0, 0], ["K", "8l", 0, 0.2581, 0.3884], ["O", "2b", 0, 0.5, 0.5], ["I", "4i", 0, 0, 0.2117], ["Br", "2d", 0.5, 0, 0.5]], "relaxed_in": "r²SCAN+rVV10", "starting_structure": "a calculated one from the Alexandria database"}, "values": {"band_gap_eV": 2.63, "gap_type": "direct", "valence_top_at": "Γ", "conduction_bottom_at": "Γ", "least_direct_gap_eV": 2.63, "band_gap_with_spin_orbit_eV": 2.63, "least_direct_gap_with_spin_orbit_eV": 2.63}, "ground_state": {"method": "r²SCAN+rVV10", "program": "dft", "energy_above_hull_meV_per_atom": 46, "band_gap_eV": 1.79, "band_gap_with_spin_orbit_eV": 1.79, "magnetic_order": "none"}, "run_times": {"this_property": ["HSE06 single point with band energies (9 atoms, 36 k-points, bands at 1 k-point): 17 s on 16 vCPUs (Intel Xeon).", "HSE06 single point (9 atoms, 15 k-points): 9 s on 16 vCPUs (Intel Xeon).", "HSE06+SOC single point (9 atoms, 15 k-points): 62 s on 16 vCPUs (Intel Xeon).", "Together these used 23 vCPU-minutes."]}}